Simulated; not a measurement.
{"series": "Competing phases: rutile TiO₂ with 4 Al for Ti in 8 formula units, made neutral, in the lowest arrangement found, stress-free", "what_changes": "what makes it neutral", "about": "These values are gathered from the members' own records, and the series may have further members that aren't given here. A pair of members is compared in the methods that have both. The methods disagree on it if two put it in opposite orders, each by more than any stated margin, and it's otherwise too close to tell if one is within that margin. Signs are counted likewise. A percentage is null where the mean size is within the margin. Agreement between methods doesn't show that they're right.", "quantities": [{"quantity": "the anatase phase's energy over the rutile one's, in meV per formula unit", "methods_and_checks": ["DFT in VASP at 0 K, in small ordered cells, from structures that the learned potential PET-MAD proposed. Each functional has its own relaxations, but for HSE06, which is on the r²SCAN+rVV10 structures. Of the checks against measurements that bear on such cells, r²SCAN+rVV10 passed none and missed 1, as the members' records say. A doped cell is one arrangement in one shape of cell, either of which can decide the sign of a change. Every method here puts undoped anatase, brookite and α-PbO₂-type TiO₂ below rutile, though all three are measured to lie above it."], "members": [{"member": "2 O vacancies", "note": "As the cell repeats, its added Al atoms form an endless network of sites under 4.7 Å apart. From some starts the learned potential relaxed the rutile cell into another structure, which it put about 251 meV per formula unit lower, so that cell is probably only metastable. From some starts the learned potential relaxed the anatase cell into another structure, which it put about 42 meV per formula unit lower, so that cell is probably only metastable. The anatase cell is partly rebuilt, since its framework has 3 bonds that the ideal phase lacks. The anatase cell is at the edge of what counts as that phase, since in r²SCAN+rVV10, PBEsol and the LDA its bonds or its shape have changed by more than the search itself allowed.", "r²SCAN+rVV10": -222.1, "PBEsol": -226.4, "LDA": -207.3, "HSE06": -255.4}, {"member": "4 Sb for Ti", "note": "As the cell repeats, its added Al and Sb atoms form an endless network of sites under 4.7 Å apart.", "r²SCAN+rVV10": 249.3, "PBEsol": 180.7, "LDA": 227.0, "HSE06": 159.1}, {"member": "4 Ta for Ti", "note": "As the cell repeats, its added Al and Ta atoms form an endless network of sites under 4.7 Å apart.", "r²SCAN+rVV10": 58.2, "PBEsol": 0.4, "LDA": 36.5, "HSE06": -32.1}], "agreement": {"margin": 1.5, "all methods": {"on_each_member's_sign": {"agree": 2, "disagree": 1}, "on_each_pair's_order": {"agree": 3, "disagree": 0}}, "PBEsol against r²SCAN+rVV10": {"on_each_member's_sign": {"agree": 2, "disagree": 0, "too_close_to_tell": 1}, "on_each_pair's_order": {"agree": 3, "disagree": 0}, "mean_difference": -43.6, "mean_absolute_difference_as_percent_of_the_mean_size": 24.7, "mean_absolute_difference_in_changes_between_members_as_percent_of_their_mean_size": 13.6}, "LDA against r²SCAN+rVV10": {"on_each_member's_sign": {"agree": 3, "disagree": 0}, "on_each_pair's_order": {"agree": 3, "disagree": 0}, "mean_difference": -9.73, "mean_absolute_difference_as_percent_of_the_mean_size": 11.1, "mean_absolute_difference_in_changes_between_members_as_percent_of_their_mean_size": 7.9}, "HSE06 against r²SCAN+rVV10": {"on_each_member's_sign": {"agree": 2, "disagree": 1}, "on_each_pair's_order": {"agree": 3, "disagree": 0}, "mean_difference": -71.3, "mean_absolute_difference_as_percent_of_the_mean_size": 40.4, "mean_absolute_difference_in_changes_between_members_as_percent_of_their_mean_size": 12.1}}}, {"quantity": "the α-PbO₂-type phase's energy over the rutile one's, in meV per formula unit", "methods_and_checks": ["DFT in VASP at 0 K, in small ordered cells, from structures that the learned potential PET-MAD proposed. Each functional has its own relaxations, but for HSE06, which is on the r²SCAN+rVV10 structures. Of the checks against measurements that bear on such cells, r²SCAN+rVV10 passed none and missed 1, as the members' records say. A doped cell is one arrangement in one shape of cell, either of which can decide the sign of a change. Every method here puts undoped anatase, brookite and α-PbO₂-type TiO₂ below rutile, though all three are measured to lie above it."], "members": [{"member": "2 O vacancies", "note": "It has no value, as its own record explains."}, {"member": "4 Sb for Ti", "note": "As the cell repeats, its added Al and Sb atoms form an endless network of sites under 4.7 Å apart.", "r²SCAN+rVV10": 11.6, "PBEsol": 13.1, "LDA": 1.5, "HSE06": 28.5}, {"member": "4 Ta for Ti", "note": "As the cell repeats, its added Al and Ta atoms form an endless network of sites under 4.7 Å apart.", "r²SCAN+rVV10": -94.4, "PBEsol": -88.1, "LDA": -104.4, "HSE06": -75.0}], "agreement": {"margin": 1.5, "all methods": {"on_each_member's_sign": {"agree": 1, "disagree": 0, "too_close_to_tell": 1}, "on_each_pair's_order": {"agree": 1, "disagree": 0}}, "PBEsol against r²SCAN+rVV10": {"on_each_member's_sign": {"agree": 2, "disagree": 0}, "on_each_pair's_order": {"agree": 1, "disagree": 0}, "mean_difference": 3.9, "mean_absolute_difference_as_percent_of_the_mean_size": 7.4, "mean_absolute_difference_in_changes_between_members_as_percent_of_their_mean_size": 4.5}, "LDA against r²SCAN+rVV10": {"on_each_member's_sign": {"agree": 1, "disagree": 0, "too_close_to_tell": 1}, "on_each_pair's_order": {"agree": 1, "disagree": 0}, "mean_difference": -10.1, "mean_absolute_difference_as_percent_of_the_mean_size": 19.0, "mean_absolute_difference_in_changes_between_members_as_percent_of_their_mean_size": 0.1}, "HSE06 against r²SCAN+rVV10": {"on_each_member's_sign": {"agree": 2, "disagree": 0}, "on_each_pair's_order": {"agree": 1, "disagree": 0}, "mean_difference": 18.2, "mean_absolute_difference_as_percent_of_the_mean_size": 34.2, "mean_absolute_difference_in_changes_between_members_as_percent_of_their_mean_size": 2.4}}}, {"quantity": "the brookite phase's energy over the rutile one's, in meV per formula unit", "methods_and_checks": ["DFT in VASP at 0 K, in small ordered cells, from structures that the learned potential PET-MAD proposed. Each functional has its own relaxations, but for HSE06, which is on the r²SCAN+rVV10 structures. Of the checks against measurements that bear on such cells, r²SCAN+rVV10 passed none and missed 1, as the members' records say. A doped cell is one arrangement in one shape of cell, either of which can decide the sign of a change. Every method here puts undoped anatase, brookite and α-PbO₂-type TiO₂ below rutile, though all three are measured to lie above it."], "members": [{"member": "2 O vacancies", "note": "As the cell repeats, its added Al atoms form an endless network of sites under 4.7 Å apart. From some starts the learned potential relaxed the rutile cell into another structure, which it put about 251 meV per formula unit lower, so that cell is probably only metastable. From some starts the learned potential relaxed the brookite cell into another structure, which it put about 9 meV per formula unit lower, so that cell is probably only metastable. The brookite cell is partly rebuilt, since its framework has 2 bonds that the ideal phase lacks.", "r²SCAN+rVV10": -163.7, "PBEsol": -181.5, "LDA": -159.4, "HSE06": -196.3}, {"member": "4 Sb for Ti", "note": "As the cell repeats, its added Al and Sb atoms form an endless network of sites under 4.7 Å apart.", "r²SCAN+rVV10": 144.7, "PBEsol": 119.4, "LDA": 136.2, "HSE06": 115.5}, {"member": "4 Ta for Ti", "note": "As the cell repeats, its added Al and Ta atoms form an endless network of sites under 4.7 Å apart.", "r²SCAN+rVV10": -7.0, "PBEsol": -28.2, "LDA": -19.0, "HSE06": -34.2}], "agreement": {"margin": 1.5, "all methods": {"on_each_member's_sign": {"agree": 3, "disagree": 0}, "on_each_pair's_order": {"agree": 3, "disagree": 0}}, "PBEsol against r²SCAN+rVV10": {"on_each_member's_sign": {"agree": 3, "disagree": 0}, "on_each_pair's_order": {"agree": 3, "disagree": 0}, "mean_difference": -21.4, "mean_absolute_difference_as_percent_of_the_mean_size": 20.4, "mean_absolute_difference_in_changes_between_members_as_percent_of_their_mean_size": 2.4}, "LDA against r²SCAN+rVV10": {"on_each_member's_sign": {"agree": 3, "disagree": 0}, "on_each_pair's_order": {"agree": 3, "disagree": 0}, "mean_difference": -5.4, "mean_absolute_difference_as_percent_of_the_mean_size": 7.9, "mean_absolute_difference_in_changes_between_members_as_percent_of_their_mean_size": 5.3}, "HSE06 against r²SCAN+rVV10": {"on_each_member's_sign": {"agree": 3, "disagree": 0}, "on_each_pair's_order": {"agree": 3, "disagree": 0}, "mean_difference": -29.7, "mean_absolute_difference_as_percent_of_the_mean_size": 28.2, "mean_absolute_difference_in_changes_between_members_as_percent_of_their_mean_size": 1.8}}}]}